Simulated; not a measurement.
{"formula": "C10H9Cl2N3O5", "space_group": "P-1", "property": "spin–orbit splittings at the band edges", "method": {"name": "r²SCAN with spin–orbit coupling", "program": "dft", "known_error": "In our tests on 11 semiconductors with no atom heavier than tellurium, r²SCAN's split-off energies were typically 5% under the measured ones (in Carrier and Wei, arXiv:cond-mat/0403409), while its gaps are usually too narrow, and its spin splittings have had only one test against measurement (Sakano et al., arXiv:1205.3005)."}, "notes": ["The bands, and so the gap, were made self-consistent with spin–orbit coupling, with no atom moved.", "The crystal has an inversion, which with time reversal keeps every level twofold, so no band's spins are split.", "Coordinates of k are in the reciprocal axes of the conventional cell."], "caution": "The crystal's structure or ground state is in some doubt; see the notes after the results.", "values": {"r²SCAN_gap_without_the_coupling_eV": 1.28, "r²SCAN_gap_with_the_coupling_eV": 1.28, "valence_top_at": "zone-boundary point k = (0.5, 0, 0)", "conduction_bottom_at": "near k = (0.3, 0.42, −0.16)", "valence_spin_splitting_meV": 0, "valence_spin_splitting_coefficient_α_eV_Å": 0, "conduction_spin_splitting_meV": 0, "conduction_spin_splitting_coefficient_α_eV_Å": 0}, "structure": {"cell": {"a": 6.464, "b": 9.3, "c": 10.912, "alpha": 106.63, "beta": 105.81, "gamma": 101.07}, "sites": [["C", "2i", 0.0379, 0.3165, 0.4865], ["C", "2i", 0.0581, 0.746, 0.6555], ["C", "2i", 0.1699, 0.8981, 0.4913], ["C", "2i", 0.1968, 0.3183, 0.953], ["C", "2i", 0.2099, 0.8923, 0.7112], ["C", "2i", 0.2117, 0.4747, 0.9337], ["C", "2i", 0.2689, 0.3202, 0.0873], ["C", "2i", 0.295, 0.6138, 0.042], ["C", "2i", 0.3519, 0.4584, 0.2016], ["C", "2i", 0.3729, 0.6153, 0.1783], ["H", "2i", 0.0121, 0.6844, 0.7186], ["H", "2i", 0.0877, 0.3609, 0.7352], ["H", "2i", 0.1658, 0.4298, 0.5382], ["H", "2i", 0.1381, 0.9173, 0.3116], ["H", "2i", 0.2909, 0.9572, 0.8195], ["H", "2i", 0.3312, 0.0853, 0.4466], ["H", "2i", 0.3759, 0.0776, 0.6733], ["H", "2i", 0.4724, 0.6568, 0.4559], ["H", "2i", 0.4494, 0.3118, 0.3895], ["O", "2i", 0.1207, 0.2002, 0.847], ["O", "2i", 0.1431, 0.4707, 0.8086], ["O", "2i", 0.4127, 0.4673, 0.323], ["O", "2i", 0.4576, 0.7359, 0.2802], ["O", "2i", 0.4937, 0.2617, 0.4557], ["N", "2i", 0.0157, 0.7555, 0.4331], ["N", "2i", 0.2259, 0.9721, 0.4132], ["N", "2i", 0.2618, 0.9665, 0.6297], ["Cl", "2i", 0.2471, 0.1435, 0.1119], ["Cl", "2i", 0.311, 0.7909, 0.0193]], "relaxed_in": "r²SCAN+rVV10", "starting_structure": "a measured one from the Crystallography Open Database"}, "ground_state": {"method": "r²SCAN+rVV10", "program": "dft", "energy_above_hull_meV_per_atom": 270, "magnetic_order": "none"}, "notes_on_the_results": {"notes": ["Without the coupling, neither edge is a threefold level that lies clear of the other bands, so no split-off energy is given.", "The remaining notes are on the crystal's structure and ground state.", "Its volume ends 8% smaller than in the measured structure from which it began. The calculation leaves out thermal and zero-point expansion.", "In our tests on crystals of molecules, so narrow a gap in r²SCAN+rVV10 was typically 25 to 40% narrower than HSE06's, which may itself be too narrow."]}, "run_times": {"this_property": ["r²SCAN single point, 2 runs (58 atoms): 10 s (24 k-points) and 41 s (72 k-points) on 16 vCPUs (Intel Xeon).", "r²SCAN single point with band energies, 2 runs (58 atoms, 24 k-points): 44 s (bands at 54 k-points) and 45 s (bands at 60 k-points) on 16 vCPUs (Intel Xeon).", "r²SCAN+SOC single point with band energies (58 atoms, 24 k-points, with a search for the band edges over many further k-points): 1.7 min on 16 vCPUs (Intel Xeon).", "Together these used 64 vCPU-minutes."]}}